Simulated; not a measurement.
{"conductor": "IrSi (MnP type)", "space_group": "Pnma (62)", "shape": "a free-standing (101) film with both faces ending in Ir that, as cut, lies 0.21 Å above the next layer, of Si", "atoms_in_the_bare_cut's_repeat": "Ir16Si16", "nominal_thickness_nm_at_r²SCAN's_lattice": 1.66, "series": ["The (101) films of IrSi (MnP type) with both faces ending in Ir that, as cut, lies 0.21 Å above the next layer, of Si", "Conductors' bare films of about 1.8 nm in thickness"], "about": "The ballistic conductance counts the channels that are open along the current, with the atoms at rest. It's the most that this perfect periodic structure could pass, with ideal contacts, and isn't a resistivity: a real line conducts far less once it's longer than a mean free path, and roughness can scatter its surface's states most.", "method": "Plane-wave PAW DFT in VASP, in r²SCAN, PBEsol, RPBE and PBEsol+SOC, at 450 eV, with the datasets Si and Ir, about 15 Å of vacuum and no dipole correction. The structure is r²SCAN's, and in PBEsol and RPBE it's scaled evenly to that method's own bulk volume, without being relaxed again. PBEsol+SOC adds spin–orbit coupling to PBEsol's converged potential, without further self-consistency. The self-consistent run, which gives the work function, has a Gaussian smearing of 0.06 eV, and k-points that span 60 Å or more. In its fixed potential we took the bands and their slopes at 273 k-points in r²SCAN, on a mesh that is 2 times as fine near the Fermi level. Our own script then continued each level linearly across its cell of that mesh, found the chemical potential at 300 K, and averaged the number of open channels over the electrons' energies. The bulk's values are calculated likewise, along the same direction. The nominal thickness is that of a layer that holds the conductor's atoms at the bulk's mean volume for an atom. The excess energy is at 0 K, over as much of the bulk crystal as its atoms make. 1 fΩ m² is 10⁻¹⁵ Ω m², and one quantum is 77.5 µS.", "structure_found_by": "It's a flat cut through the crystal. It keeps r²SCAN's bulk lattice along its plane, in the shortest repeat. PBEsol relaxed all its atoms, both as cut and from a shaken start with no symmetry. The shaken one ended no lower, to within 9 meV, so r²SCAN then relaxed the other. Longer repeats and other packings weren't searched, so it needn't be the lowest form, and a real film might reconstruct or break up. r²SCAN's relaxation has 0.1 eV of smearing, and k-points that span 40 Å or more. With those it also tried a start with parallel moments and one with mixed signs. The cell is 0.005 eV lower with moments, so it was relaxed again with them, and the other methods start from those. Each method's final run also started from larger moments, whose state is taken, with no further relaxation, if it's over 3 meV lower. Another magnetic order may be lower still.", "tests": "Our sums gave free electrons' exact conductance within 1% in one, two and three dimensions, but they can miscount at a node or a small gap, usually upwards, unless the mesh there is very fine. Several metals' bulk conductances are within about 1% of those that a second code, our DFT code, gave by another method, and CoSi's and CuAl2's within 3%. A finer mesh moved most tested bulks' by at most about 1%. In seven films, of Cu, Ru, Mo, NiAl, MoP, CoSi and NbAs, a cutoff of 600 eV, 5 Å more vacuum, denser k-points or a finer mesh for the bands moved r²SCAN's conductance by at most 1.1%, its excess energy by 0.4% and its work function by 0.03 eV (0.7%). ", "lab_check": "The conductance hasn't been checked against measurements. The work functions missed our check, on 24 clean faces of ten elements, in films of 1.5 nm or more, against Derry, Kern and Worth's recommended values (as arXiv:1902.07811 quotes them). On average r²SCAN's were 0.28 eV (5.9%) off, PBEsol's 0.20 eV (4.2%) and RPBE's 0.41 eV (8.7%), mostly too low, where our mark was 5%. Their changes between faces were 38 to 43% off, against a mark of 35%, though about 89% had the right sign.", "doubts": ["Some of these results are doubtful; see the notes after them."], "results": {"r²SCAN": {"ballistic_conductance_along": {"[010]": {"in_quanta_of_2e2_over_h_per_nm_of_width": 13.3, "per_area_of_the_cross_section_per_fOhm_m2": 0.618, "the_bulk's_per_fOhm_m2": 0.681, "over_the_bulk's": 0.908, "quanta_with_the_chemical_potential_shifted_by_eV": {"-0.2": 11.4, "-0.1": 12.9, "+0.1": 12.7, "+0.2": 12.8}, "percent_in_the_up_spin": 54, "conductivity_over_the_bulk's_if_all_states_had_one_lifetime": 0.741}, "[10-1]": {"in_quanta_of_2e2_over_h_per_nm_of_width": 4.99, "per_area_of_the_cross_section_per_fOhm_m2": 0.233, "the_bulk's_per_fOhm_m2": 0.259, "over_the_bulk's": 0.898, "quanta_with_the_chemical_potential_shifted_by_eV": {"-0.2": 7.01, "-0.1": 5.93, "+0.1": 4.06, "+0.2": 3.88}, "percent_in_the_up_spin": 49, "conductivity_over_the_bulk's_if_all_states_had_one_lifetime": 0.74}}, "density_of_states_at_the_chemical_potential_per_eV_and_atom_of_the_conductor": 0.37, "the_bulk's_density_of_states": 0.323, "work_function_eV": 4.64, "excess_energy_eV_per_atom": 0.255, "excess_energy_per_nominal_surface_J_m2": 2.4, "moments_in_the_atoms'_spheres_muB": {"least": -0.02, "most": 0.16, "sum": 0.44}}, "PBEsol": {"lengths_scaled_by": 0.9965, "ballistic_conductance_along": {"[010]": {"in_quanta_of_2e2_over_h_per_nm_of_width": 13.7, "per_area_of_the_cross_section_per_fOhm_m2": 0.64, "the_bulk's_per_fOhm_m2": 0.693, "over_the_bulk's": 0.923, "quanta_with_the_chemical_potential_shifted_by_eV": {"-0.2": 11.6, "-0.1": 13.8, "+0.1": 13.4, "+0.2": 13.4}, "conductivity_over_the_bulk's_if_all_states_had_one_lifetime": 0.749}, "[10-1]": {"in_quanta_of_2e2_over_h_per_nm_of_width": 4.95, "per_area_of_the_cross_section_per_fOhm_m2": 0.231, "the_bulk's_per_fOhm_m2": 0.271, "over_the_bulk's": 0.852, "quanta_with_the_chemical_potential_shifted_by_eV": {"-0.2": 7.11, "-0.1": 6.08, "+0.1": 4.6, "+0.2": 4.52}, "conductivity_over_the_bulk's_if_all_states_had_one_lifetime": 0.677}}, "density_of_states_at_the_chemical_potential_per_eV_and_atom_of_the_conductor": 0.419, "the_bulk's_density_of_states": 0.352, "work_function_eV": 4.74, "excess_energy_eV_per_atom": 0.268, "excess_energy_per_nominal_surface_J_m2": 2.54, "moments_in_the_atoms'_spheres_muB": "none"}, "RPBE": {"lengths_scaled_by": 1.0094, "ballistic_conductance_along": {"[010]": {"in_quanta_of_2e2_over_h_per_nm_of_width": 13.7, "per_area_of_the_cross_section_per_fOhm_m2": 0.633, "the_bulk's_per_fOhm_m2": 0.676, "over_the_bulk's": 0.936, "quanta_with_the_chemical_potential_shifted_by_eV": {"-0.2": 11.4, "-0.1": 13.9, "+0.1": 13.0, "+0.2": 12.8}, "conductivity_over_the_bulk's_if_all_states_had_one_lifetime": 0.768}, "[10-1]": {"in_quanta_of_2e2_over_h_per_nm_of_width": 5.04, "per_area_of_the_cross_section_per_fOhm_m2": 0.233, "the_bulk's_per_fOhm_m2": 0.267, "over_the_bulk's": 0.872, "quanta_with_the_chemical_potential_shifted_by_eV": {"-0.2": 7.3, "-0.1": 6.31, "+0.1": 4.36, "+0.2": 4.28}, "conductivity_over_the_bulk's_if_all_states_had_one_lifetime": 0.719}}, "density_of_states_at_the_chemical_potential_per_eV_and_atom_of_the_conductor": 0.427, "the_bulk's_density_of_states": 0.371, "work_function_eV": 4.51, "excess_energy_eV_per_atom": 0.215, "excess_energy_per_nominal_surface_J_m2": 1.98, "moments_in_the_atoms'_spheres_muB": "none"}, "PBEsol+SOC": {"lengths_scaled_by": 0.9965, "ballistic_conductance_along": {"[010]": {"in_quanta_of_2e2_over_h_per_nm_of_width": 13.9, "per_area_of_the_cross_section_per_fOhm_m2": 0.651, "the_bulk's_per_fOhm_m2": 0.68, "over_the_bulk's": 0.957, "quanta_with_the_chemical_potential_shifted_by_eV": {"-0.2": 8.8, "-0.1": 10.8, "+0.1": 14.0, "+0.2": 12.6}, "conductivity_over_the_bulk's_if_all_states_had_one_lifetime": 0.689}, "[10-1]": {"in_quanta_of_2e2_over_h_per_nm_of_width": 5.74, "per_area_of_the_cross_section_per_fOhm_m2": 0.268, "the_bulk's_per_fOhm_m2": 0.262, "over_the_bulk's": 1.02, "quanta_with_the_chemical_potential_shifted_by_eV": {"-0.2": 6.36, "-0.1": 5.63, "+0.1": 5.41, "+0.2": 5.3}, "conductivity_over_the_bulk's_if_all_states_had_one_lifetime": 0.796}}, "density_of_states_at_the_chemical_potential_per_eV_and_atom_of_the_conductor": 0.492, "the_bulk's_density_of_states": 0.356}}, "agreement_on_the_conductance_per_area": {"[010]": {"range_across_methods_as_percent_of_their_mean": 5, "it_is": "below the bulk's in every method"}, "[10-1]": {"range_across_methods_as_percent_of_their_mean": 15, "it_is": "within 3% of the bulk's in at least one method"}}, "inside_the_film": {"about": "In r²SCAN. The shares of the conductance along [010] weigh each state by its projections on the atoms' spheres, which favour d orbitals.", "layers": 24, "spacings_of_the_top_layers_in_the_bulk_and_here_A": [[0.207, 0.05], [0.525, 0.486], [0.987, 1.053]], "percent_of_the_conductance_by_layer_from_the_top": [["Ir2", 10.3], ["Si", 0.8], ["Si", 0.7], ["Si", 0.5], ["Si", 0.6], ["Ir2", 13.0], ["Ir2", 11.5], ["Si", 0.6], ["Si", 0.5], ["Si", 0.4], ["Si", 0.4], ["Ir2", 10.7], ["Ir2", 10.7], ["Si", 0.4], ["Si", 0.4], ["Si", 0.5], ["Si", 0.6], ["Ir2", 11.5], ["Ir2", 13.0], ["Si", 0.6], ["Si", 0.5], ["Si", 0.7], ["Si", 0.8], ["Ir2", 10.3]]}, "structure_in_r²SCAN": {"repeat_A": [[3.2566, 0.0, 0.0], [0.0, 8.3786, 0.0]], "currents'_directions": {"[010]": [1.0, 0.0, 0.0], "[10-1]": [0.0, -1.0, 0.0]}, "atoms_A": [["Ir", 2.442, 7.892, 7.595], ["Ir", 0.814, 3.708, 7.608], ["Si", 2.442, 5.465, 7.652], ["Si", 2.442, 1.865, 8.138], ["Si", 0.814, -0.13, 9.191], ["Si", 0.814, 4.646, 9.76], ["Ir", 2.442, 6.388, 9.951], ["Ir", 0.814, 2.185, 9.957], ["Ir", 2.442, 4.137, 11.651], ["Ir", 0.814, -0.066, 11.65], ["Si", 2.442, 1.694, 11.853], ["Si", 2.442, 6.483, 12.391], ["Si", 0.814, 4.549, 13.37], ["Si", 0.814, 0.956, 13.891], ["Ir", 2.442, 2.711, 14.089], ["Ir", 0.814, 6.896, 14.101], ["Ir", 2.442, 0.454, 15.799], ["Ir", 0.814, 4.639, 15.811], ["Si", 2.442, 6.394, 16.009], ["Si", 2.442, 2.801, 16.53], ["Si", 0.814, 0.867, 17.509], ["Si", 0.814, 5.655, 18.047], ["Ir", 2.442, 7.416, 18.25], ["Ir", 0.814, 3.213, 18.249], ["Ir", 2.442, 5.165, 19.943], ["Ir", 0.814, 0.962, 19.949], ["Si", 2.442, 2.704, 20.14], ["Si", 2.442, 7.48, 20.709], ["Si", 0.814, 5.484, 21.762], ["Si", 0.814, 1.885, 22.248], ["Ir", 2.442, 3.642, 22.292], ["Ir", 0.814, -0.542, 22.305]], "their_moments_muB": [-0.01, 0.15, 0.0, 0.0, 0.0, 0.0, -0.02, 0.07, -0.02, 0.0, 0.0, 0.0, 0.0, 0.0, -0.01, 0.0, 0.0, -0.01, 0.0, 0.0, 0.0, 0.0, 0.0, -0.02, 0.07, -0.02, 0.0, 0.0, 0.0, 0.0, 0.15, -0.01]}, "notes_on_the_results": {"doubts": ["It has moments in r²SCAN, unlike the bulk in these runs. r²SCAN tends to overestimate a metal's moments, so they may be too large or spurious.", "The methods differ by over half on the largest moment, which is part of their spread."]}, "run_times": ["r²SCAN relaxation of a bulk crystal, in VASP, 2 runs (8 atoms): 68 to 396 s each on 16 vCPUs (AMD EPYC).", "r²SCAN bands of a bulk crystal, in VASP (8 atoms): 623 s on 32 vCPUs (AMD EPYC).", "PBEsol relaxation of a bulk crystal, in VASP, 2 runs (8 atoms): 51 to 245 s each on 16 vCPUs (AMD EPYC).", "PBEsol bands of a bulk crystal, in VASP (8 atoms): 391 s on 32 vCPUs (AMD EPYC).", "RPBE relaxation of a bulk crystal, in VASP, 2 runs (8 atoms): 37 to 242 s each on 16 vCPUs (AMD EPYC).", "RPBE bands of a bulk crystal, in VASP (8 atoms): 320 s on 32 vCPUs (AMD EPYC).", "PBEsol bands with spin–orbit coupling of a bulk crystal, in VASP (8 atoms): 1,345 s on 32 vCPUs (Intel Xeon).", "PBEsol relaxation of a film, in VASP, 2 runs (32 atoms): 999 to 2,158 s each on 32 vCPUs (AMD EPYC, Intel Xeon).", "r²SCAN relaxation of a film, in VASP, 2 runs (32 atoms): 1,552 to 1,782 s each on 32 vCPUs (AMD EPYC, Intel Xeon).", "r²SCAN single point of a film, in VASP, 3 runs (32 atoms): 1,789 to 2,623 s each on 32 vCPUs (AMD EPYC, Intel Xeon).", "r²SCAN bands of a film, in VASP (32 atoms): 30,781 s on 32 vCPUs (AMD EPYC).", "r²SCAN single point of a bulk crystal, in VASP (8 atoms): 359 s on 16 vCPUs (AMD EPYC).", "PBEsol bands of a film, in VASP (32 atoms): 2,203 s on 32 vCPUs (AMD EPYC).", "PBEsol single point of a film, in VASP (32 atoms): 754 s on 32 vCPUs (AMD EPYC).", "PBEsol single point of a bulk crystal, in VASP (8 atoms): 222 s on 16 vCPUs (AMD EPYC).", "RPBE bands of a film, in VASP (32 atoms): 3,128 s on 32 vCPUs (AMD EPYC).", "RPBE single point of a film, in VASP (32 atoms): 1,283 s on 32 vCPUs (AMD EPYC).", "RPBE single point of a bulk crystal, in VASP (8 atoms): 170 s on 16 vCPUs (AMD EPYC).", "PBEsol bands with spin–orbit coupling of a film, in VASP (32 atoms): 4,908 s on 32 vCPUs (AMD EPYC)."]}